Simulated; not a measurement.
{"formula": "NaCuI2Br6", "space_group": "P-1", "property": "electric field gradients and quadrupole couplings", "method": {"name": "r²SCAN+rVV10", "program": "dft", "known_error": "In our tests on 74 crystals, 83 quadrupole couplings of various elements lay typically 10% from the measured ones, and within 25% four times in five, though small ones can be far off."}, "notes": ["The gradients are for atoms at rest. Vzz is the tensor's principal value of largest size. A coupling is the size of eQVzz/h, for the isotope's tabulated quadrupole moment Q (Stone, IAEA, INDC(NDS)-0833, 2021). A site's number counts its element's sites in the structure's order.", "Spin–orbit coupling is left out, which can move the gradients at and beside I. In our tests it moved some heavy elements' by next to nothing, and Bi's in Bi₂Se₃ by over half.", "The remaining notes are on the crystal's structure and ground state.", "r²SCAN+rVV10 puts Cu's and Ag's filled d levels too high, so such a compound's gap is typically 1 to 2 eV too narrow, and can close.", "With spin–orbit coupling a gap in r²SCAN+rVV10 is usually too narrow, so it needn't be nearer the real one than the gap without."], "caution": "Some of these results are doubtful; see the notes after them.", "values": {"sites": {"Na": {"Vzz_1e21_V_per_m2": -0.49, "asymmetry": 0.82, "isotope": "23Na", "quadrupole_coupling_size_MHz": 1.23, "highest_NQR_line_MHz": 0.681}, "Cu": {"Vzz_1e21_V_per_m2": -11.1, "asymmetry": 0.25, "Vzz_axis": "at 88° to its shortest bond (to Br)", "isotope": "63Cu", "quadrupole_coupling_size_MHz": 59.1, "highest_NQR_line_MHz": 29.8}, "I": {"Vzz_1e21_V_per_m2": 152, "asymmetry": 0.17, "isotope": "127I", "quadrupole_coupling_size_MHz": 2525, "highest_NQR_line_MHz": 753}, "Br1": {"Vzz_1e21_V_per_m2": 44.4, "asymmetry": 0.9, "isotope": "79Br", "quadrupole_coupling_size_MHz": 332, "highest_NQR_line_MHz": 187}, "Br2": {"Vzz_1e21_V_per_m2": 49.6, "asymmetry": 0.07, "isotope": "79Br", "quadrupole_coupling_size_MHz": 370, "highest_NQR_line_MHz": 185}, "Br3": {"Vzz_1e21_V_per_m2": 54.8, "asymmetry": 0.17, "isotope": "79Br", "quadrupole_coupling_size_MHz": 409, "highest_NQR_line_MHz": 206}}}, "structure": {"cell": {"a": 6.196, "b": 7.287, "c": 8.117, "alpha": 104.32, "beta": 111.33, "gamma": 102.51}, "sites": [["Na", "1a", 0, 0, 0], ["Cu", "1g", 0, 0.5, 0.5], ["I", "2i", 0.3273, 0.7387, 0.1654], ["Br", "2i", 0.125, 0.7831, 0.4177], ["Br", "2i", 0.1926, 0.3135, 0.3647], ["Br", "2i", 0.498, 0.2745, 0.0883]], "relaxed_in": "r²SCAN+rVV10", "starting_structure": "a calculated one from the Alexandria database"}, "ground_state": {"method": "r²SCAN+rVV10", "program": "dft", "energy_above_hull_meV_per_atom": 75, "magnetic_order": "none"}, "notes_on_the_results": {"notes": ["By Löwdin's projections, Cu's d orbitals hold 9.50 electrons, and dxy + dx²−y² − (dxz + dyz)/2 − dz² is −0.45, with z along the axis of Vzz. These counts move charge from anions to cations, so they compare only between sites with like neighbours, and to about 0.03 electron. A positive imbalance makes Vzz more positive, but uneven p orbitals, which aren't counted, often outweigh it.", "Where the asymmetry is near 1, Vzz's sign and axis say little.", "The remaining notes are on the crystal's structure and ground state.", "The crystal's relaxation began in space group P1 with 10 atoms in the primitive cell, and ended within 0.03 Å of the higher symmetry of space group P-1.", "Spin–orbit coupling takes the ground state's density of states at the Fermi level from 0.00 to 0.22 per eV per atom."]}, "run_times": {"this_property": ["r²SCAN+rVV10 single point with electric field gradients (10 atoms, 150 k-points): 26 s on 16 vCPUs (Intel Xeon).", "r²SCAN+rVV10 single point (10 atoms, 150 k-points): 42 s on 16 vCPUs (Intel Xeon).", "Together these used 18 vCPU-minutes."]}}